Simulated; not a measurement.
{"film": "amorphous In₂O₃", "defect": "one H in an oxygen vacancy", "method": "Plane-wave PAW DFT in VASP 6.6.1, with the potentials In_d, Ga_d_GW, Zn, O and H, at 450 eV, in a periodic amorphous cell of about 72 metal atoms, made self-consistent at the one k-point (¼, ¼, ¼). Each run begins with a rough one in PBEsol, which in a charged cell gives a BRMIX warning, as it starts from neutral atoms. Every run is a single point at a structure that r²SCAN relaxed in our DFT code, in a cell that a learned potential had quenched. A defect's structure is a minimum from a search about one site. It needn't be the lowest there, nor its charge the stable one. The cell has one defect for about 100 O, and a uniform background cancels any charge. Its O are matched to the perfect film's by the least movement, which also names any vacant site, and a distance from the defect is from the nearest of that site and its H. r²SCAN and LAK are meta-GGAs, and HSE06 is a screened hybrid. A quadrupole coupling, as NMR sees it, is C_Q = eQV_zz/h, where V_zz is the largest principal value in size of the electric field gradient at the nucleus, with the atoms at rest and no spin. η is that tensor's asymmetry, from 0 to 1, and near 1 the sign of C_Q means little. Q is 2.85783 for ²H, −25.58 for ¹⁷O, 772 for ¹¹⁵In, 107 for ⁷¹Ga and 122 for ⁶⁷Zn, in mb (Pyykkö, Mol. Phys. 116, 1328, 2018), the last good to 8%. The cores are frozen, so their polarisation is left out. The atoms described are any H, any hydroxyl's O, the nearest metal to any H on metal and, where electrons are trapped, the nearby metal or pair of metals whose spheres gain most s electrons in r²SCAN. Beside an H, those must also match the metals that hold the electrons in our DFT code. If that leaves no O or no metal, the most changed one is added, which is that within 4 Å whose 1s level the defect moves most, up or down. In, Ga and Zn count as bonded to O within 2.65, 2.35 and 2.5 Å, and to H within 2.45, 2.2 and 2.25, and H to O within 1.3.", "film's_making": "The film is modelled by 7 cubic, periodic and stoichiometric cells of 180 atoms, with no surface and no hydrogen of their own. A learned potential cooled each from a melt, at 30 K/ps from 1,900 to 700 K, at no pressure. Most compositions were cooled more slowly, but those like this one then tend to crystallise. 5 more of this film's cells were dropped for beginning to crystallise. r²SCAN relaxed the cells to zero pressure, though a cube keeps a shear stress of about 1 GPa, and aged them: it put a vacancy (neutral, and +2) or a proton at each O, or a hydride beside each metal atom, relaxed, undid that and relaxed again, and kept any form that was over 0.04 eV lower with no O–O or metal–metal bond. A wider search can still find lower ones. A sputtered or ALD film isn't made so, and its structure may differ.", "known_errors": "Against PySCF's r²SCAN with all electrons in 11 small molecules, the gradients at In, Ga and Zn were on average 10 to 12% too small with the usual potentials, and 2 to 4% with semicore ones, which free the next s and p shells. With either they were about 4% too small at O, and 3% too large at H. In four cells of amorphous InGaZnO₄, semicore potentials raised In's by 10%, Ga's by 9% and Zn's by 4%. No value here is corrected for that. In five defects' cells with the usual potentials, a cutoff of 600 eV or four k-points moved an element's in r²SCAN by under 1% on average. No larger cell was tried, and no second code has repeated a film.", "lab_check": "Against seven measured couplings of Zn, Ga and O in crystalline oxides and hydroxides, r²SCAN's median miss was 20%, which misses our bar of 15%, LAK's 20% and HSE06's 18%. r²SCAN's were 20 to 26% too small at three Ga, 43% at the one Zn, and up to 17% too large at three O. With semicore potentials, which we tried afterwards, its median miss was 18%. We found none at In or H, or in a film.", "series": "Quadrupole couplings: single H atoms in oxygen vacancies in amorphous In₂O₃", "cell": {"name": "cell 4, site 143", "atoms_with_no_defect": "In72 O108", "side_Å": 13.44, "film's_density_g/cm³": 6.77}, "charge": "+1", "hydrogen_is": "H on metal", "metals_about_the_vacant_site_in_the_perfect_film": "In3", "atoms_within_4_Å_of_the_defect_or_described_below,_by_their_numbers_in_this_cell,_xyz_in_Å": "the vacant site: 0.42 0.39 -0.40; H 179: 0.00 0.00 0.00; In 29: 0.42 -1.67 0.70; In 67: -1.54 0.88 1.53; In 24: -0.31 0.89 -2.91; O 129: -0.50 -0.62 2.54; In 32: 3.06 1.01 0.29; O 85: -0.87 -1.07 -2.46; O 178: 2.54 -0.93 1.03; O 156: -2.97 0.24 0.15; O 139: -1.39 -2.64 -0.11; O 143: 1.93 1.89 1.75; O 161: -1.09 2.79 0.70; O 74: -2.05 1.75 -2.04; O 81: 2.84 2.20 -1.68; In 57: -2.73 -1.26 -1.34; O 160: 1.50 0.04 -3.51; O 119: 1.70 -3.12 -0.49; In 31: 0.85 3.56 1.35; O 83: 3.93 -0.22 -1.24; In 60: -1.29 3.54 -1.29; O 122: -0.01 3.10 -3.10; O 112: 0.57 4.35 -0.67; O 162: 1.06 -3.04 2.33", "nuclei": [{"nucleus": "²H of atom 179", "is": "an H on metal", "neighbours_(and_how_many_O_each_metal_has)": "In at 1.86 Å (5 O), In at 2.34 Å (5 O); nearest O at 2.67 and 2.82 Å", "C_Q_MHz": {"r²SCAN": 0.036, "LAK": 0.038, "HSE06": 0.037}, "η": {"r²SCAN": 0.37, "LAK": 0.37, "HSE06": 0.39}}, {"nucleus": "¹⁷O of atom 160", "is": "the most changed O within 4 Å", "neighbours_(and_how_many_O_each_metal_has)": "In at 2.08 Å (5 O), In at 2.15 Å (6 O), In at 2.15 Å (6 O)", "from_the_defect_Å": 3.3, "in_the_perfect_film": "In at 2.11 Å (6 O), In at 2.13 Å (6 O), In at 2.15 Å (6 O)", "moved_from_there_Å": 0.04, "in_the_perfect_film_in_r²SCAN": {"C_Q_MHz": 5.53, "η": 0.28}, "C_Q_MHz": {"r²SCAN": 5.56, "LAK": 5.09, "HSE06": 5.87}, "η": {"r²SCAN": 0.34, "LAK": 0.34, "HSE06": 0.35}}, {"nucleus": "¹¹⁵In of atom 29", "is": "the nearest metal to an H on metal", "neighbours": "O at 2.21, 2.23, 2.26, 2.27 and 2.32 Å; H at 1.86 Å; nearest metal In at 3.32 Å", "from_the_defect_Å": 1.86, "in_the_perfect_film": "O at 2.19, 2.22, 2.23, 2.24, 2.25 and 2.32 Å; nearest metal In at 3.29 Å", "moved_from_there_Å": 0.12, "in_the_perfect_film_in_r²SCAN": {"C_Q_MHz": 96, "η": 0.54}, "C_Q_MHz": {"r²SCAN": -196, "LAK": -194, "HSE06": -205}, "η": {"r²SCAN": 0.69, "LAK": 0.69, "HSE06": 0.69}}], "other_atoms_within_4_Å": {"columns": "the atom (and its neighbours), its distance from the defect in Å, C_Q in MHz in the perfect film in r²SCAN, the same here in r²SCAN, LAK and HSE06, and η here in r²SCAN", "rows": ["In 67 (5 O and 1 H, was 5 O) 2.34 269 215 215 224 0.66", "In 24 (5 O, was 6 O) 2.65 -146 298 295 319 0.44", "O 129 (In4) 2.66 3.37 2.24 2.07 2.38 0.70", "In 32 (5 O, was 6 O) 2.80 -208 372 367 389 0.55", "O 85 (In3) 2.82 4.59 5.14 4.75 5.43 0.35", "O 178 (In4) 2.88 -2.02 -2.19 -2.04 -2.34 0.73", "O 156 (In4) 2.98 2.81 2.79 2.65 2.86 0.64", "O 139 (In4) 2.98 2.62 2.32 2.22 2.39 0.50", "O 143 (In3) 3.03 5.58 5.28 4.88 5.55 0.33", "O 161 (In4) 3.04 -1.18 -1.33 -1.25 -1.39 0.42", "O 74 (In4) 3.25 3.89 4.32 4.04 4.54 0.29", "O 81 (In4) 3.28 -1.85 -2.19 -2.10 -2.29 0.31", "In 57 (6 O) 3.29 129 124 -123 131 0.99", "O 119 (In4) 3.58 -1.96 -2.03 -1.86 -2.18 0.76", "In 31 (5 O) 3.65 -187 184 183 194 0.81", "O 83 (In4) 3.66 -1.22 1.48 1.36 1.56 0.45", "In 60 (5 O) 3.69 152 212 211 223 0.33", "O 122 (In4) 3.85 1.87 1.64 1.49 1.74 0.86", "O 112 (In4) 3.98 1.88 1.83 1.58 2.05 0.38", "O 162 (In4) 3.98 -2.18 -2.07 -1.94 -2.19 0.32"]}, "run_times": ["r²SCAN ground state, with core levels and field gradients, in VASP, 2 runs (180 atoms): 721 to 762 s each on 16 vCPUs (AMD EPYC).", "LAK ground state, with core levels and field gradients, in VASP (180 atoms): 543 s on 16 vCPUs (AMD EPYC).", "HSE06 ground state, with core levels and field gradients, in VASP (180 atoms): 2,915 s on 16 vCPUs (AMD EPYC)."]}